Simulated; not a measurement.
{"formula": "RbCuO2", "space_group": "Cmcm", "property": "quasiparticle band gap", "method": {"name": "G₀W₀ from r²SCAN, without phonons or spin–orbit coupling, but for the values that name the coupling", "program": "dft", "known_error": ""}, "notes": ["For the gap with spin–orbit coupling, each band edge is moved as the coupling moves it in r²SCAN.", "Excitons absorb light below this gap: by some tens of meV in a covalent semiconductor, by up to several tenths of an eV in an oxide, and by 1 to 4 eV where molecular ions or separate groups, such as NO₂⁻ or VO₄³⁻, hold them.", "The DFT code gives the quasiparticle levels, and our own scripts extrapolate them in plane waves and k-points and interpolate them onto a denser mesh of k-points.", "Coordinates of k are in the reciprocal axes of the conventional cell."], "caution": "Some of these results are doubtful; see the notes after them.", "values": {"band_gap_eV": 3.29, "gap_type": "indirect", "valence_top_at": "zone-boundary point k = (0.5, 0.5, 0)", "conduction_bottom_at": "zone-boundary point k = (0, 1, 0.5)", "least_direct_gap_eV": 3.68, "least_direct_gap_at": "near k = (0, 0.83, 0.42)", "numerical_error_eV": 0.08, "quasiparticle_weight_at_valence_top": 0.69, "quasiparticle_weight_at_conduction_bottom": 0.71, "gap_between_the_same_states_in_r²SCAN_eV": 1.33, "gap_between_the_same_states_with_bare_exchange_eV": 12.5, "band_gap_with_spin_orbit_eV": 3.29, "least_direct_gap_with_spin_orbit_eV": 3.67}, "structure": {"cell": {"a": 4.84, "b": 11.878, "c": 5.407}, "sites": [["Rb", "4c", 0, 0.1915, 0.25], ["Cu", "4c", 0, 0.498, 0.25], ["O", "8f", 0, 0.3976, -0.0038]], "relaxed_in": "r²SCAN", "starting_structure": "a measured one from the Crystallography Open Database"}, "ground_state": {"method": "r²SCAN", "program": "dft", "energy_above_hull_meV_per_atom": 0, "band_gap_eV": 1.32, "magnetic_order": "none"}, "notes_on_the_results": {"notes": ["In r²SCAN the valence-band top is at a point near k = (0.4, 0, 0), where G₀W₀'s band is too near its own top to tell which is higher.", "On 72 k-points, with the screening and the empty bands cut off at 100 eV, G₀W₀'s gap is an unconverged 3.36 eV. Extrapolating the mesh, from 48 and 72 points, changes that by −0.04 eV. Extrapolating the basis, by runs with harder PAW files and cutoffs of up to 260 eV on a coarser mesh, and by a remainder that is fitted to higher cutoffs in small cells, changes it by −0.04 eV. An edge lies between the mesh's points, where the correction is interpolated. The numerical error is about ±0.08 eV, mostly from the basis.", "G₀W₀ more than doubles r²SCAN's gap, so it depends more than usual on that start. In our tests on 14 such crystals, a start from HSE06 gave 0.1 to 1.3 eV more, with a median of 0.45.", "Spin–orbit coupling changes r²SCAN's gap by under 0.02 eV."]}, "run_times": {"this_property": ["G₀W₀@r²SCAN quasiparticle energies with their ground state, 4 runs (8 atoms): from 7 s (2×2×2 k-mesh, 393 bands, 100 eV screening cutoff) to 25 s (2×2×2 k-mesh, 788 bands, 165 eV screening cutoff) on 4 vCPUs (AMD EPYC), summing to 68 s.", "G₀W₀@r²SCAN quasiparticle energies with their ground state, 2 runs (8 atoms): 11 s (72 k-points, 393 bands, 100 eV screening cutoff) and 44 s (2×2×2 k-mesh, 1,519 bands, 260 eV screening cutoff) on 16 vCPUs (AMD EPYC).", "r²SCAN single point with band energies, 2 runs (8 atoms, 72 k-points): 7 s (bands at 25 k-points) and 9 s (bands at 2 k-points) on 4 vCPUs (Intel Xeon).", "r²SCAN+SOC single point with band energies (8 atoms, 72 k-points, with a search for the band edges over many further k-points): 7 s on 16 vCPUs (AMD EPYC).", "Together these used 22 vCPU-minutes."]}}